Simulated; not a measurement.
{"material": "amorphous Si₁₅As₆Se₇₉", "nominal_atomic_percent": {"As": 6.0, "Se": 79.0, "Si": 15.0}, "how_its_cells_were_made": "A learned potential (a NEP) cooled 6 melts of about 100 atoms (starting temperature 1200 K) at 0.7 K/ps, under 0.3 GPa, and another, PET-MAD, annealed them. VASP, in r²SCAN+rVV10 without spin, then relaxed each glass's atoms and volume at 0 K. The melts were cooled under a load, which was chosen to bring six trial glasses near their measured densities. So fast a quench leaves more disorder than a real glass has, and the composition may really crystallise or unmix.", "cell": "Number 2 of 6. One cell's values scatter about the glass's.", "atoms_in_the_cell": {"As": 6, "Se": 79, "Si": 15}, "structure": {"method": "A learned potential's quench, last relaxed in r²SCAN+rVV10 by our DFT code.", "cubic_cell_side_angstrom": 14.409, "positions_angstrom": {"As": [[8.54, 11.69, 3.12], [2.92, 0.89, 6.24], [0.91, 3.1, 11.99], [13.26, 2.27, 9.61], [0.14, 6.56, 1.83], [13.0, 6.96, 5.2]], "Se": [[9.29, 6.23, 9.24], [6.08, 7.85, 10.37], [7.8, 9.63, 4.18], [7.7, 9.3, 9.66], [11.59, 8.55, 13.96], [0.2, 8.9, 7.71], [2.6, 1.37, 11.97], [9.93, 6.85, 11.42], [0.39, 13.02, 13.59], [7.14, 0.51, 10.23], [4.51, 0.73, 7.98], [6.76, 11.14, 8.44], [2.66, 5.77, 8.89], [7.67, 13.88, 12.22], [13.99, 2.72, 5.34], [3.52, 3.97, 1.64], [7.67, 6.11, 6.6], [3.27, 10.89, 0.4], [12.4, 6.34, 2.95], [11.09, 3.43, 0.95], [8.76, 12.69, 5.35], [13.2, 0.59, 2.55], [8.66, 10.48, 6.25], [14.34, 4.29, 7.08], [6.56, 14.13, 1.35], [6.17, 3.6, 8.92], [6.27, 12.05, 2.47], [11.51, 1.29, 8.21], [11.22, 5.07, 8.27], [4.73, 8.51, 6.75], [3.3, 13.27, 5.0], [0.39, 3.44, 3.29], [10.72, 10.51, 12.86], [5.98, 1.81, 4.09], [8.05, 2.77, 10.17], [1.74, 12.8, 8.76], [2.69, 2.76, 3.44], [9.51, 0.86, 3.34], [8.26, 6.16, 0.19], [11.11, 5.58, 5.97], [8.76, 10.66, 14.15], [2.1, 5.16, 12.54], [0.23, 13.87, 4.03], [12.15, 9.23, 4.95], [13.49, 0.15, 10.78], [11.76, 3.42, 11.21], [0.95, 0.25, 7.51], [5.23, 3.65, 5.42], [5.44, 6.37, 7.53], [8.43, 5.27, 12.42], [10.29, 1.64, 11.73], [1.95, 3.59, 8.16], [7.85, 2.43, 0.3], [0.63, 11.88, 2.82], [13.19, 7.23, 10.69], [5.83, 8.44, 12.77], [10.98, 9.35, 8.62], [0.07, 2.38, 14.14], [0.19, 8.99, 1.78], [11.7, 13.18, 2.03], [4.73, 11.92, 6.38], [2.43, 6.3, 4.45], [12.61, 12.14, 7.23], [2.86, 0.1, 1.15], [10.12, 12.67, 10.12], [0.9, 9.16, 13.1], [6.74, 10.53, 12.91], [13.42, 11.05, 10.8], [1.98, 9.03, 10.94], [5.71, 6.87, 3.44], [10.87, 14.2, 0.09], [13.52, 5.86, 14.13], [8.77, 2.54, 6.34], [8.49, 4.66, 3.37], [3.7, 5.03, 10.85], [5.67, 14.03, 13.61], [5.06, 12.02, 10.05], [3.24, 7.3, 0.77], [3.32, 9.87, 3.83]], "Si": [[1.77, 12.53, 0.93], [3.97, 12.94, 8.3], [12.6, 9.86, 7.05], [8.15, 2.53, 4.12], [7.04, 3.9, 6.83], [11.3, 0.2, 10.17], [11.8, 11.38, 9.23], [14.34, 9.09, 9.97], [13.45, 7.8, 12.88], [1.47, 0.62, 13.8], [8.96, 4.25, 1.17], [4.08, 7.9, 4.67], [9.8, 1.54, 1.13], [2.51, 9.22, 1.79], [3.76, 6.03, 2.61]]}}, "density": {"method": "The volume that VASP's r²SCAN+rVV10 gave after the learned potential's quench.", "known_error": "It was about 4% under the measured density in 32 chalcogenide glasses and films.", "g_per_cm3": 3.95}, "thermal_conductivity": {"method": "Calculated by the harmonic theory of Allen and Feldman, in r²SCAN+rVV10 without spin, by our plane-wave PAW DFT code. That relaxed the cell's atoms again at its volume, to 0.003 eV/Å, and found its force constants by perturbation theory, at 300 eV and Γ. They were interpolated to 4×4×4 wavevectors, with the long-ranged forces of the Born charges. A mode's diffusivity sums its couplings to the others by the heat flux, and we gave that sum's delta function a Gaussian's standard deviation of 0.4 meV, which is four spacings of the lower half of the modes. The modes have Bose–Einstein statistics, and the structure is frozen at every temperature. Anharmonicity, the long free paths of sound waves, any electrons' heat and a film's interfaces are left out.", "known_error": "It usually reads low, and it failed its check on changes. For about 35 chalcogenide glasses and films at room temperature, it gave a median of about 0.75 of the measured value, and 0.6 to 1.15 for eight in ten. Most bulk selenides read about 0.7, as did Ge₂Sb₂Te₅, the best-measured film, while one laboratory's films and two Te-rich glasses mostly read high. It followed the changes among bulk Ge–Ga–Se glasses, but among like tellurides it did worse than assuming none. Other temperatures are unchecked, and many such glasses soften or crystallise below 600 K.", "at_300_k_w_per_m_k": 0.123, "along_x_y_and_z_at_300_k_w_per_m_k": [0.101, 0.12, 0.147], "by_temperature_w_per_m_k": {"100 K": 0.112, "150 K": 0.118, "200 K": 0.12, "250 K": 0.122, "300 K": 0.123, "400 K": 0.124, "500 K": 0.124, "600 K": 0.124}}, "dielectric_response": {"method": "Perturbation theory in r²SCAN+rVV10 by our DFT code, on one shifted k-point, with the ions' part from the harmonic modes at Γ. One soft mode can dominate that part in a cell.", "known_error": "These weren't checked against measurements, and defect levels in a quenched cell's gap can inflate them. In 99 chalcogenide cells the electronic constant was a median 6% above that of a method in VASP, and the static one 9%.", "electronic_dielectric_constant": 6.72, "static_dielectric_constant": 8.63, "mean_born_charges_e": {"As": 1.73, "Se": -0.55, "Si": 2.21}}, "run_times": ["r²SCAN+rVV10 relaxation, perturbation theory with a field and Allen–Feldman sums in our DFT code (100 atoms): 995 s on 16 vCPUs (AMD EPYC)."]}